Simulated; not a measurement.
{"molecule": "Ta(NMe2)2", "what": "The cross section and rate for the ionisation of bis(dimethylamido)tantalum by electrons, with its polarisability, in the gas", "formula": "C4H12N2Ta", "ligands": {"NMe2": "dimethylamido"}, "about": "Each species is calculated as one molecule in vacuum, in its lowest form found. Molecules are chosen to fill series, and some have never been made.", "series": ["The ions of M(NMe2)2, in the gas", "The ions of TaX2, in the gas", "The ions of TaCl₂₋ₙ(NMe2)ₙ, in the gas", "The ions of Ta(NMe2)ₙ, in the gas"], "method": {"structure": "The lowest form found of the neutral, a doublet, from starts that the learned potential OrbMol-v2 proposed. It was relaxed in ωB97X-D3(BJ), in PySCF.", "cross_section": "The binary-encounter-Bethe (BEB) model of Kim and Rudd (Phys. Rev. A 50, 3954), a formula with no fitted constant, on the binding and kinetic energies of Hartree–Fock orbitals from PySCF 2.15.1. Those are in def2-TZVP. The level with the largest share (99%) of the orbital that ωB97X-D3(BJ)'s ion lacks is moved to ωB97M-V's vertical ionisation energy, as is any that lies above that, and the others keep Hartree–Fock's energies, which are often too deep. The rates depend strongly on those levels, so they're rougher than the peak. It's the total over all the ions that a collision gives, but leaves out excitation followed by autoionisation. Orbitals of like energies are listed together. Atoms beyond Ne have that basis uncontracted, and SBKJC core potentials, after Huo and Kim (Chem. Phys. Lett. 319, 576). Ionisation from those cores is left out.", "on_G₀W₀'s_levels": "The same sum, on ωB97X-D3(BJ)'s orbitals in that basis, with their binding energies from PySCF's G₀W₀ (density-fitted, by analytic continuation), and with no level moved. Each estimates a band of the photoelectron spectrum, without spin–orbit coupling, though beyond about 20 eV a real band often breaks up into satellites. Levels that DFT puts deeper than 40 eV only keep DFT's energies, and are marked so. A level's make-up is Löwdin's, in the free atoms' orbitals. Each spin has levels of its own, which only roughly stand for the ion's multiplets.", "dipole_and_polarisability": "ωB97M-V without its VV10 term, in PySCF, with all electrons in x2c-TZVPPall and diffuse functions. The polarisability is the electronic part alone, from the dipole in small static fields."}, "checks_against_measurements": ["On 1 measured peak cross section of a transition metal's compound, BEB on Hartree–Fock's levels is off by 0.30 Å² (2.0%), but that is too few to judge. BEB on G₀W₀'s levels is off by 9.7%.", "The rates, and the cross sections away from the peak, aren't checked.", "On 23 measured first photoelectron bands of transition metals' compounds (mostly closed shells), G₀W₀ is off by a mean of 0.25 eV (2.6%) and at most 0.7 eV, which passes the limit of 5% that was set beforehand. Their deeper levels aren't checked.", "On 16 measured polarisabilities (of hydrides, halides, three metallocenes and OsO4), ωB97M-V is off by a mean of 0.31 Å³ (3.6%), which passes the limit of 6% that was set beforehand, as do its trends. It had no case like this one, so this counts as unchecked."], "vertical_ionisation_energy_eV": {"ωB97M-V": 5.95, "PBE0-D3(BJ)": 5.63, "r²SCAN-D4": 5.47, "B2GP-PLYP-D3(BJ)": 5.78, "CCSD(T)": 5.91}, "Hartree–Fock_orbitals_[binding_eV,kinetic_eV,electrons]": [[5.5, 17.3, 1, "moved to the ionisation energy"], [6.9, 22.4, 1], [8.2, 40.4, 1], [9.3, 39.0, 1], [9.6, 40.3, 1], [10.1, 38.4, 2], [12.8, 41.8, 4], [14.2, 33.1, 4], [14.9, 27.4, 4], [16.5, 34.0, 4], [16.9, 26.2, 4], [16.9, 29.5, 2], [17.7, 30.0, 2], [22.6, 40.2, 4], [26.1, 36.9, 4], [32.2, 47.6, 4], [47.2, 47.0, 2], [49.2, 45.8, 4], [87.4, 35.9, 2], [306.3, 436.0, 8], [422.8, 601.9, 4]], "BEB_cross_section_Å²": {"8 eV": 0.913, "10 eV": 2.11, "12 eV": 3.52, "15 eV": 5.61, "20 eV": 9.83, "30 eV": 15.9, "50 eV": 20.6, "70 eV": 21.4, "100 eV": 20.6, "200 eV": 16.1, "500 eV": 9.4, "1000 eV": 5.69}, "its_peak": {"eV": 70, "Å²": 21.4}, "BEB_rate_coefficient_for_Maxwellian_electrons_m³_per_s": {"kT = 2 eV": {"value": 2.5e-15, "with_the_methods'_highest_and_lowest_ionisation_energies": [2.5e-15, 3.1e-15]}, "kT = 3 eV": {"value": 1.1e-14, "with_the_methods'_highest_and_lowest_ionisation_energies": [1.1e-14, 1.3e-14]}, "kT = 5 eV": {"value": 4.5e-14, "with_the_methods'_highest_and_lowest_ionisation_energies": [4.5e-14, 4.9e-14]}, "kT = 10 eV": {"value": 1.8e-13, "with_the_methods'_highest_and_lowest_ionisation_energies": [1.8e-13, 1.8e-13]}}, "on_G₀W₀'s_levels": {"G₀W₀_levels_[binding_eV,kinetic_eV,electrons,make-up]": [[5.7, 20.2, 1, "56% Ta 6s, 38% Ta 5d"], [6.0, 37.4, 1, "95% Ta 5d"], [6.4, 22.6, 1, "52% Ta 6s, 41% Ta 5d"], [8.5, 40.8, 2, "70% N 2p"], [9.2, 39.3, 2, "55% N 2p, 21% Ta 5d"], [11.5, 44.5, 2, "42% N 2p"], [11.7, 42.1, 2, "40% N 2p, 26% C 2p"], [13.3, 33.6, 4, "52% C 2p, 33% H 1s"], [14.0, 28.0, 4, "59% C 2p, 38% H 1s"], [15.3, 35.1, 4, "47% C 2p, 28% N 2p"], [15.6, 26.6, 4, "52% C 2p, 24% H 1s"], [15.6, 29.6, 2, "51% C 2p, 25% H 1s"], [16.2, 30.1, 2, "43% C 2p, 25% N 2p"], [20.0, 41.2, 4, "32% H 1s, 23% C 2s"], [23.0, 38.1, 4, "47% C 2s, 30% H 1s"], [27.3, 48.3, 4, "42% N 2s, 26% C 2s"], [43.7, 46.4, 4, "98% Ta 5p", "DFT's"], [44.3, 45.9, 2, "97% Ta 5p", "DFT's"], [78.3, 36.4, 2, "97% Ta 5s", "DFT's"], [280.3, 435.5, 8, "99% C 1s", "DFT's"], [391.9, 601.4, 4, "100% N 1s", "DFT's"]], "BEB_cross_section_Å²": {"8 eV": 1.61, "10 eV": 3.32, "12 eV": 5.04, "15 eV": 7.75, "20 eV": 12.9, "30 eV": 19.6, "50 eV": 24.5, "70 eV": 25.1, "100 eV": 23.8, "200 eV": 18.4, "500 eV": 10.6, "1000 eV": 6.4}, "its_peak": {"eV": 66, "Å²": 25.1}, "BEB_rate_coefficient_for_Maxwellian_electrons_m³_per_s": {"kT = 2 eV": 3.9e-15, "kT = 3 eV": 1.6e-14, "kT = 5 eV": 6.2e-14, "kT = 10 eV": 2.3e-13}, "agreement": "Its first level, at 5.66 eV, is 4% below ωB97M-V's vertical ionisation energy without its spin–orbit shift. Its peak is 17% above that on Hartree–Fock's levels, and its rate at kT = 3 eV is 47% above theirs."}, "in_ωB97M-V": {"dipole_moment_D": 0.68, "mean_polarisability_Å³": 21.1}, "atoms_in_ωB97X-D3(BJ)_Å": "Ta 0.000 0.000 0.000; C -1.928 2.401 -0.668; N -1.578 1.012 -0.505; C -2.658 0.072 -0.775; H -2.749 2.693 0.014; H -2.254 2.616 -1.704; H -1.055 3.032 -0.444; H -3.514 0.219 -0.093; H -2.305 -0.971 -0.624; H -3.012 0.139 -1.820; C 2.572 -0.667 0.785; N 1.797 0.534 0.504; C 2.520 1.773 0.661; H 1.943 -1.572 0.641; H 3.437 -0.770 0.105; H 2.929 -0.693 1.831; H 3.392 1.819 -0.018; H 2.888 1.895 1.697; H 1.858 2.620 0.429", "run_times": ["ωB97X-D3(BJ) relaxations of a neutral species, with its vibrations, and its single points in four functionals and with spin–orbit coupling, and its ions at that structure, its Hartree–Fock orbitals and its dipole in small fields, in PySCF (19 atoms): 2,994 s on 8 vCPUs (AMD EPYC).", "ωB97X-D3(BJ) single points of a neutral and its cation, with the neutral's Hartree–Fock orbitals and G0W0 levels, in PySCF (19 atoms): 179 s on 8 vCPUs (AMD EPYC)."]}